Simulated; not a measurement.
{"material": "amorphous SiO₂/largely crystalline HfO₂ with an oxide layer of 75% Be and 25% Sc", "family": "dipole layers between amorphous silica and largely crystalline hafnia", "design": {"dopant": "Sc", "codopant": "Be", "share": 75}, "added_cations_1e14_per_cm2": {"Be": 5.44, "Sc": 1.81}, "method": "Learned potentials made this structure. NEP89 quenched the two films, and PET-MAD relaxed them, and then, with every mass set to 25 u, melted the middle of the stack at 5000 K, held it at 3200 K for 4.5 ps, cooled it to 1400 K in 9 ps and then to 100 K, and relaxed it. r²SCAN at 500 eV (PAW, Γ point, dipole correction) then relaxed it for up to 12 steps, towards 0.12 eV/Å. Atoms tagged 0 stayed where the potentials put them, and those tagged 2 moved as one body. The undoped stacks' and crystalline oxides' values were calculated beforehand in the DFT code, with the same PAW files. A threshold shift is the vacuum step of a blank, which is the same stack with a layer of HfO₂, less this stack's.", "check_against_measurements": "This method missed its check: for six elements, differences between mean shifts were 0.32 V off, where 0.25 was allowed and predicting no change gives 0.44. That supports a large change's direction, and not its size. The other quantities are unchecked. No measured shift was compared for Be. Measured with Sc alone, in other stacks: −0.05 V for a whole film of its oxide, with fixed charge taken out (Adachi et al., ECS Transactions 11(4), 157, 2007).", "limits": "There is no silicon channel, gate metal or fixed charge, and the layer was put at the interface by hand. The potentials have no explicit long-range electrostatics. PET-MAD's energies favour large dipoles more than r²SCAN's do, so it probably exaggerates differences between layers. The slab's free faces can set its gap. The melt's height is fixed by an assumed volume for each oxide, which the added thickness mostly repeats.", "note": "This is one small glass. Its step scatters from glass to glass by 0.6 to 1.2 V, depending on the layer, so only the mean of many is a prediction. A state's shares are as the DFT code divides it among the atoms, and another division would give other shares.", "zero_of_the_shifts": "The blank only adds HfO₂ to HfO₂, which should shift nothing, yet its vacuum step lies 0.26 ± 0.05 V from that of the stack with no layer, for an unknown cause. So the zero of these shifts is unsure by about that much, and those from the blank were mostly more negative than the measured ones.", "threshold_shift_of_all_cells_V": {"mean": 0.051, "standard_error": 0.065, "cells": 128, "mean_from_the_stack_with_no_layer": 0.316}, "r2SCAN": {"vacuum_step_hafnia_less_silica_eV": -0.636, "slab_gap_eV": 4.321, "highest_filled_state_shares": {"Si": 0.01, "O": 0.92, "Hf": 0.02, "Be": 0.01, "Sc": 0.05}, "lowest_empty_state_shares": {"Si": 0.01, "O": 0.43, "Hf": 0.48, "Be": 0.01, "Sc": 0.07}, "threshold_shift_V": -1.505, "largest_force_left_eV_per_angstrom": 0.115, "dopants": {"Be": {"effective_coordination_number": 3.57, "oxygen_bond_angstrom": 1.601, "share_of_its_oxygens_on_Si": 0.42, "share_of_its_oxygens_on_Hf": 0.68}, "Sc": {"effective_coordination_number": 3.41, "oxygen_bond_angstrom": 1.967, "share_of_its_oxygens_on_Si": 0.33, "share_of_its_oxygens_on_Hf": 0.33}}, "Si_O_Si_bridges": 42, "oxygens_on_one_Si": 12, "O_O_bonds": 0}, "structure_from_the_learned_potentials": {"cell_angstrom": [10.5, 10.5, 28.0], "elements": "Si Si O O O Si O Si Si O O Si O O Si O O O O O O Si O O Si Si Si Si O O O Si O O O O Si O Si O O O O O Si O O O Si O O Si O Si O O Si O O O Si O Si O O O O O Si O Si O Hf O Hf O O O O O O O O O Hf Hf Hf Hf O O O O O O O Hf Hf Hf O O O O O Hf Hf O O O O Hf O Hf O O O Hf O Hf Hf O Hf O O Hf O O O O Hf Hf Hf O Hf O O O O O Hf O Hf O O O Be O Be O Be Be O O O Be O Sc Be Sc O O O", "tags": "11010011101110000100101101000010011000100000001101111100010111110011101111111111112121212122211211222122222122221212212212121221212111212111122211111111111111111", "positions_angstrom": [[0.994, 6.141, 13.478], [5.734, 7.548, 9.577], [6.332, 1.3, 5.33], [5.229, 3.79, 13.676], [5.314, 8.679, 8.537], [4.929, 1.329, 6.183], [2.186, 5.379, 10.09], [8.182, 3.644, 10.714], [9.16, 9.982, 13.387], [9.841, 3.925, 7.057], [6.67, 3.426, 11.318], [5.264, 2.825, 15.026], [1.346, 3.328, 11.521], [1.359, 10.039, 5.576], [8.41, 9.022, 7.524], [3.289, 8.158, 5.757], [5.456, 6.79, 6.553], [9.287, 2.441, 10.936], [3.045, 9.826, 7.769], [9.927, 9.384, 7.095], [4.448, 6.726, 10.161], [8.284, 3.799, 7.518], [2.517, 0.525, 13.278], [4.94, 3.608, 16.439], [10.483, 0.13, 6.222], [8.911, 6.358, 12.096], [7.74, 1.018, 6.104], [6.879, 6.454, 7.247], [4.402, 2.863, 6.264], [0.426, 1.409, 7.092], [0.953, 0.861, 10.985], [3.821, 6.833, 6.536], [3.861, 0.31, 5.493], [4.256, 1.552, 14.703], [0.276, 5.032, 14.44], [8.003, 7.577, 6.919], [0.567, 2.962, 7.483], [3.082, 6.84, 8.014], [0.402, 2.35, 10.612], [7.867, 2.301, 7.091], [8.279, 9.181, 9.116], [9.19, 0.723, 5.35], [6.716, 6.516, 8.867], [3.444, 5.372, 5.909], [4.472, 10.071, 8.543], [1.948, 3.514, 6.909], [6.755, 2.23, 14.995], [4.365, 10.433, 10.079], [2.856, 9.693, 6.139], [8.835, 4.849, 11.558], [4.754, 1.797, 12.051], [3.429, 5.805, 9.185], [6.389, 8.344, 10.831], [8.278, 1.79, 15.22], [8.104, 3.951, 9.11], [0.556, 2.949, 9.101], [3.469, 4.04, 6.859], [10.418, 6.783, 12.51], [7.447, 10.14, 6.886], [7.902, 6.625, 13.317], [5.23, 3.33, 12.106], [8.94, 8.966, 14.667], [2.443, 4.504, 11.442], [1.608, 7.097, 14.643], [3.98, 4.497, 8.364], [5.157, 0.792, 7.717], [2.221, 5.469, 12.693], [8.396, 9.652, 11.945], [1.512, 10.323, 12.156], [7.414, 4.981, 6.823], [8.018, 8.716, 10.675], [8.716, 7.289, 10.789], [7.718, 6.766, 18.448], [8.716, 0.95, 13.895], [7.592, 1.607, 18.459], [2.52, 7.927, 19.037], [9.439, 8.04, 18.919], [9.274, 3.088, 15.347], [1.362, 2.648, 14.665], [3.063, 1.828, 16.896], [5.743, 2.678, 18.96], [0.888, 8.591, 17.36], [2.403, 9.68, 22.662], [5.954, 0.277, 18.107], [2.4, 2.996, 21.136], [2.631, 3.822, 17.205], [5.9, 8.245, 21.142], [7.68, 7.435, 15.133], [4.151, 6.841, 20.656], [5.965, 5.366, 18.399], [9.402, 9.676, 22.666], [7.65, 9.363, 20.849], [2.4, 1.62, 22.609], [0.709, 3.264, 17.276], [7.76, 8.484, 17.099], [4.153, 0.33, 22.234], [2.126, 1.07, 15.268], [9.368, 4.257, 17.337], [2.401, 6.87, 22.611], [0.651, 9.363, 20.846], [0.654, 6.842, 20.655], [9.412, 2.769, 18.951], [0.651, 4.113, 20.843], [5.901, 2.997, 21.136], [7.652, 0.329, 22.235], [2.399, 4.428, 22.663], [7.649, 6.843, 20.656], [2.681, 5.124, 15.721], [4.15, 1.592, 20.652], [7.651, 5.58, 22.235], [0.653, 1.591, 20.651], [9.401, 2.996, 21.136], [9.279, 5.521, 18.866], [5.902, 4.424, 22.665], [5.871, 7.957, 18.925], [4.151, 5.58, 22.237], [7.652, 1.592, 20.652], [5.539, 8.971, 17.133], [0.652, 5.579, 22.234], [9.402, 6.867, 22.609], [0.685, 1.534, 18.498], [4.151, 4.114, 20.848], [2.514, 2.688, 19.07], [9.401, 8.246, 21.14], [5.942, 8.282, 15.27], [4.154, 9.366, 20.845], [9.401, 1.616, 22.605], [2.584, 5.349, 18.526], [2.402, 8.246, 21.139], [3.963, 1.049, 18.56], [0.652, 0.33, 22.232], [3.696, 9.793, 17.284], [4.251, 6.426, 18.66], [8.308, 0.826, 16.548], [5.9, 9.674, 22.67], [4.272, 7.282, 16.893], [9.402, 4.426, 22.663], [2.147, 0.12, 18.924], [9.602, 9.58, 17.206], [8.059, 5.974, 16.528], [0.692, 6.907, 18.529], [5.902, 1.614, 22.603], [7.652, 4.114, 20.846], [5.898, 6.865, 22.611], [4.883, 0.424, 11.381], [4.027, 4.141, 11.356], [4.157, 0.815, 13.282], [0.345, 5.823, 16.899], [1.22, 5.793, 15.647], [0.131, 3.509, 14.691], [2.239, 9.014, 11.626], [7.518, 3.341, 17.4], [4.854, 10.035, 12.639], [6.035, 3.84, 17.78], [9.458, 0.272, 18.729], [3.662, 6.778, 15.0], [2.309, 9.245, 18.067], [4.099, 8.377, 11.938], [0.596, 0.517, 16.559], [0.24, 9.988, 13.117], [4.334, 7.111, 13.292]]}, "structure_after_r2SCAN": {"cell_angstrom": [10.5, 10.5, 28.0], "elements": "Si Si O O O Si O Si Si O O Si O O Si O O O O O O Si O O Si Si Si Si O O O Si O O O O Si O Si O O O O O Si O O O Si O O Si O Si O O Si O O O Si O Si O O O O O Si O Si O Hf O Hf O O O O O O O O O Hf Hf Hf Hf O O O O O O O Hf Hf Hf O O O O O Hf Hf O O O O Hf O Hf O O O Hf O Hf Hf O Hf O O Hf O O O O Hf Hf Hf O Hf O O O O O Hf O Hf O O O Be O Be O Be Be O O O Be O Sc Be Sc O O O", "tags": "11010011101110000100101101000010011000100000001101111100010111110011101111111111112121212122211211222122222122221212212212121221212111212111122211111111111111111", "positions_angstrom": [[1.0, 6.167, 13.392], [5.73, 7.542, 9.574], [6.332, 1.3, 5.33], [5.172, 3.852, 13.616], [5.314, 8.679, 8.537], [4.929, 1.329, 6.183], [2.157, 5.378, 10.059], [8.192, 3.648, 10.709], [9.155, 10.01, 13.351], [9.841, 3.925, 7.057], [6.675, 3.474, 11.302], [5.209, 2.864, 14.951], [1.335, 3.316, 11.504], [1.359, 10.039, 5.576], [8.41, 9.022, 7.524], [3.289, 8.158, 5.757], [5.456, 6.79, 6.553], [9.273, 2.425, 10.924], [3.045, 9.826, 7.769], [9.927, 9.384, 7.095], [4.443, 6.721, 10.148], [8.284, 3.799, 7.518], [2.517, 0.545, 13.184], [4.884, 3.641, 16.359], [10.483, 0.13, 6.222], [8.944, 6.358, 12.04], [7.74, 1.018, 6.104], [6.879, 6.454, 7.247], [4.402, 2.863, 6.264], [0.426, 1.409, 7.092], [0.93, 0.848, 10.924], [3.821, 6.833, 6.536], [3.861, 0.31, 5.493], [4.197, 1.605, 14.631], [0.245, 5.074, 14.342], [8.003, 7.577, 6.919], [0.567, 2.962, 7.483], [3.082, 6.84, 8.014], [0.387, 2.344, 10.598], [7.867, 2.301, 7.091], [8.279, 9.181, 9.116], [9.19, 0.723, 5.35], [6.716, 6.516, 8.867], [3.444, 5.372, 5.909], [4.472, 10.071, 8.543], [1.948, 3.514, 6.909], [6.692, 2.254, 14.887], [4.363, 10.416, 10.083], [2.856, 9.693, 6.139], [8.887, 4.835, 11.541], [4.789, 1.814, 12.01], [3.421, 5.802, 9.184], [6.384, 8.342, 10.825], [8.221, 1.834, 15.116], [8.104, 3.951, 9.11], [0.556, 2.949, 9.101], [3.469, 4.04, 6.859], [10.459, 6.817, 12.388], [7.447, 10.14, 6.886], [7.949, 6.647, 13.261], [5.222, 3.357, 12.057], [8.929, 9.008, 14.631], [2.429, 4.49, 11.401], [1.606, 7.127, 14.553], [3.98, 4.497, 8.364], [5.157, 0.792, 7.717], [2.233, 5.456, 12.652], [8.42, 9.628, 11.915], [1.495, 10.329, 12.1], [7.414, 4.981, 6.823], [8.013, 8.696, 10.658], [8.69, 7.259, 10.726], [7.662, 6.802, 18.347], [8.659, 0.977, 13.8], [7.529, 1.645, 18.346], [2.48, 7.974, 18.919], [9.383, 8.081, 18.802], [9.198, 3.143, 15.221], [1.263, 2.643, 14.525], [2.959, 1.858, 16.791], [5.689, 2.719, 18.85], [0.839, 8.638, 17.259], [2.349, 9.715, 22.544], [5.904, 0.321, 17.98], [2.347, 3.031, 21.019], [2.565, 3.854, 17.114], [5.846, 8.28, 21.024], [7.653, 7.466, 15.061], [4.097, 6.876, 20.538], [5.908, 5.409, 18.292], [9.348, 9.711, 22.549], [7.596, 9.398, 20.732], [2.346, 1.655, 22.491], [0.647, 3.305, 17.151], [7.698, 8.515, 16.998], [4.099, 0.365, 22.116], [2.047, 1.093, 15.162], [9.304, 4.296, 17.239], [2.347, 6.905, 22.494], [0.597, 9.398, 20.729], [0.6, 6.877, 20.538], [9.363, 2.81, 18.832], [0.597, 4.148, 20.726], [5.847, 3.032, 21.019], [7.598, 0.364, 22.117], [2.345, 4.463, 22.545], [7.596, 6.878, 20.538], [2.627, 5.133, 15.617], [4.096, 1.627, 20.535], [7.598, 5.615, 22.118], [0.6, 1.626, 20.533], [9.347, 3.03, 21.018], [9.223, 5.562, 18.761], [5.848, 4.459, 22.548], [5.806, 8.006, 18.807], [4.097, 5.615, 22.12], [7.598, 1.626, 20.534], [5.491, 9.012, 17.011], [0.598, 5.614, 22.117], [9.348, 6.902, 22.492], [0.626, 1.569, 18.379], [4.098, 4.149, 20.731], [2.464, 2.724, 18.956], [9.347, 8.28, 21.023], [5.91, 8.286, 15.154], [4.1, 9.401, 20.728], [9.347, 1.65, 22.487], [2.538, 5.395, 18.415], [2.348, 8.281, 21.022], [3.9, 1.08, 18.444], [0.598, 0.365, 22.115], [3.644, 9.838, 17.172], [4.197, 6.475, 18.546], [8.256, 0.877, 16.443], [5.847, 9.709, 22.553], [4.214, 7.326, 16.773], [9.348, 4.461, 22.546], [2.09, 0.155, 18.81], [9.546, 9.613, 17.108], [8.008, 6.002, 16.435], [0.647, 6.952, 18.415], [5.848, 1.649, 22.486], [7.598, 4.149, 20.729], [5.844, 6.9, 22.494], [4.905, 0.431, 11.375], [4.01, 4.126, 11.276], [4.14, 0.841, 13.238], [0.3, 5.873, 16.792], [1.186, 5.826, 15.554], [0.064, 3.548, 14.578], [2.193, 9.007, 11.569], [7.46, 3.384, 17.294], [4.852, 10.056, 12.632], [5.982, 3.883, 17.69], [9.404, 0.312, 18.62], [3.662, 6.747, 14.897], [2.253, 9.284, 17.954], [4.078, 8.423, 11.871], [0.527, 0.553, 16.452], [0.24, 10.044, 13.106], [4.305, 7.125, 13.18]]}, "run_times": ["melt and quench of 2 cells with the learned potential PET-MAD, 64 runs (161 atoms): 1,920 to 4,810 s each on 4 vCPUs (AMD EPYC, Intel Xeon).", "r²SCAN relaxation, 128 runs (161 atoms): 111 to 1,269 s each on 16 vCPUs (AMD EPYC, Intel Xeon).", "HSE06 single point, 4 runs (161 atoms): 605 to 812 s each on 16 vCPUs (AMD EPYC, Intel Xeon)."]}